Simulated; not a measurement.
{"formula": "Na2MgAlF7", "space_group": "Imma", "property": "relaxed structure and formation energy", "method": {"name": "r²SCAN", "program": "dft", "known_error": "On oxides and halides in our tests, it missed measured formation enthalpies by 0.07 eV per atom and volumes by 1% on average. Its competing phases and elements may have used one too. Put on one zero, their energies agreed within 0.13 meV per atom in nine of ten, but about one magnetic run in fifty ended in another state."}, "notes": ["The hull is built from a list of measured and predicted phases of these elements, in the same method. Most of those were relaxed by a learned potential and then loosely by DFT, which in a few left the potential's cell as it was.", "A label such as Na1 counts that element's sites, in the structure's order.", "The formation energy is relative to bcc Na, hcp Mg, fcc Al and F₂ molecules.", "The gap of a halide in r²SCAN is typically 25 to 35% too narrow, by our tests."], "caution": "Some of these results are doubtful; see the notes after them.", "structure": {"cell": {"a": 7.027, "b": 9.977, "c": 7.299}, "sites": [["Na", "4a", 0, 0, 0], ["Na", "4c", 0.25, 0.25, 0.25], ["Mg", "4d", 0.25, 0.25, 0.75], ["Al", "4b", 0, 0, 0.5], ["F", "4e", 0, 0.25, 0.8638], ["F", "8h", 0, 0.0867, 0.2784], ["F", "16j", 0.186, 0.1125, 0.569]], "relaxed_in": "r²SCAN", "before_relaxation": {"source": "a measured one from the Crystallography Open Database", "space_group": "Imma", "cell": {"a": 7.051, "b": 9.968, "c": 7.285}, "sites": [["Na", "4a", 0, 0, 0], ["Na", "4c", 0.25, 0.25, 0.25], ["Mg", "4d", 0.25, 0.25, 0.75], ["Al", "4b", 0, 0, 0.5], ["F", "4e", 0, 0.25, 0.8637], ["F", "8h", 0, 0.0852, 0.2791], ["F", "16j", 0.1841, 0.1126, 0.5696]]}}, "values": {"formation_energy_eV_per_atom": -3.583, "energy_above_hull_meV_per_atom": 0, "cohesive_energy_eV_per_atom": 4.82, "band_gap_eV": 7.83, "gap_is_direct": false, "least_direct_gap_eV": 7.9, "density_g_per_cm3": 2.99, "volume_Å3_per_atom": 11.63, "magnetic_order": "none", "dimensions_of_bonding": 3, "is_polar": false, "nearest_neighbours_Å": {"Al–F": 1.79, "Mg–F": 1.94, "Na–F": 2.21}, "neighbours": {"Na1": "8 F (2 at 2.21, 4 at 2.53 and 2 at 2.69 Å, the nearest two 180° apart) [NaF₈ hexagonal bipyramid]", "Na2": "8 F (4 at 2.40 and 4 at 2.74 Å)", "Mg": "6 F (2 at 1.94 and 4 at 1.96 Å) [MgF₆ octahedron, angles 85 to 95°]", "Al": "6 F (4 at 1.79 and 2 at 1.83 Å) [AlF₆ octahedron, angles 87 to 93°]", "F1": "2 Mg at 1.94 Å (129° apart) and 2 Na at 2.69 Å", "F2": "1 Al at 1.83 Å and 3 Na (1 at 2.21 and 2 at 2.40 Å)", "F3": "1 Al at 1.79 Å, 1 Mg at 1.96 Å and 2 Na at 2.53 and 2.74 Å"}, "shortest_distances_of_other_pairs_Å": {"Na–Na": 3.51, "Na–Al": 3.51, "Mg–Mg": 3.51, "Na–Mg": 3.55, "Mg–Al": 3.55}, "lowest_mixture_of_other_formulas": [{"formula": "Na5Al3F14", "space_group": "P4/mnc", "share_of_atoms": 0.5, "formation_energy_eV_per_atom": -3.521, "structure_is_from": "the Materials Project"}, {"formula": "MgF2", "space_group": "P4_2/mnm", "share_of_atoms": 0.273, "formation_energy_eV_per_atom": -3.835, "structure_is_from": "the Materials Project"}, {"formula": "Na3AlF6", "space_group": "P2_1/c", "share_of_atoms": 0.227, "formation_energy_eV_per_atom": -3.403, "structure_is_from": "the Materials Project"}], "energy_above_that_mixture_meV_per_atom": -4}, "measured": ["Measured at an unlisted temperature: a = 7.051 Å, b = 9.968 Å and c = 7.285 Å (Knop et al., Journal of Solid State Chemistry, 1982; COD 9012177). The relaxed volume is 0.1% smaller. In the measured cell, the relaxed fractional coordinates put every atom within 0.02 Å of its measured place.", "Measured: density 2.96 g/cm³ (weberite).", "Measured: density 2.96 g/cm³ (weberite, measured specific gravity).", "Measured: density 2.96 g/cm³ (weberite, specific gravity of mineral).", "Measured: volume 11.72 Å³/atom (diffraction).", "Measured: volume 11.67 Å³/atom (133 K, diffraction)."], "notes_on_the_results": {"notes": ["A learned potential took the relaxation's first steps, and DFT finished it. Its relaxation looked for no distortion of lower symmetry, except any that an order of spins or orbitals brings. A separate calculation of its harmonic phonons, in the same method, gave an imaginary mode. That may mean that the crystal would distort at 0 K. These values are for the structure as given.", "Through its 8 F, Na1 shares edges with 4 Na, 4 Mg and 2 Al, and corners with 2 Na and 2 Al. Through its 8 F, Na2 shares edges with 6 Na, 2 Mg and 4 Al. Through its 6 F, Mg shares edges with 6 Na, and corners with 2 Mg (Mg–F–Mg 129°) and 4 Al. Through its 6 F, Al shares edges with 6 Na, and corners with 2 Na and 4 Mg.", "Another structure of this formula, one from the Materials Project in space group Ima2, is level with the crystal, and has nearly the same volume.", "The relaxed crystal is itself among the listed phases, one from the Materials Project, and the Materials Project or the COD lists a sample in its space group.", "No moments survive from a start with parallel spins.", "The band gap is indirect, from a point near k = (0.51, 0, 0) to Γ. The least direct gap lies at Γ. Here k is in the reciprocal axes of the conventional cell."]}, "run_times": {"relaxation_and_ground_state": ["r²SCAN single point, 2 runs (22 atoms): 13 s (48 k-points, spin-polarised) and 14 s (144 k-points) on 4 vCPUs (AMD EPYC).", "r²SCAN relaxation (22 atoms, 48 k-points, 3 steps): 7 s on 16 vCPUs (AMD EPYC).", "r²SCAN single point with band energies (22 atoms, 48 k-points, bands at 55 k-points): 6 s on 16 vCPUs (AMD EPYC).", "r²SCAN single point with band energies (22 atoms, 48 k-points, bands at 11 k-points): 14 s on 4 vCPUs (AMD EPYC).", "Together these used 6.2 vCPU-minutes."]}}